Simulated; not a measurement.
{"formula": "SrRh", "space_group": "Cmcm", "property": "relaxed structure and formation energy", "method": {"name": "r²SCAN", "program": "dft", "known_error": "On alloys and other crystals with few anions or none in our tests, it missed measured formation enthalpies by 0.05 eV per atom and volumes by 1.5% on average. Its competing phases and elements may have used any of our builds. Put on one zero, their energies agreed within 0.13 meV per atom in nine of ten, but about one magnetic run in fifty ended in another state."}, "notes": ["A learned potential took the relaxation's first steps, and DFT finished it. No distortion of lower symmetry was looked for, except any that an order of spins or orbitals brings, so the crystal may be unstable against one.", "The hull is built from a list of measured and predicted phases of these elements, in the same method. Most of those were relaxed by a learned potential and then loosely by DFT, which in a few left the potential's cell as it was.", "In our tests the cohesive energies of 22 transition metals missed by 0.4 eV per atom on average, and a compound carries its elements' errors in proportion.", "The states at the Fermi level are averaged over about 0.1 eV.", "The formation energy is relative to fcc Sr (ferromagnetic in r²SCAN, unlike the real metal; the moments lower that metal by about 8 meV per Sr atom) and fcc Rh.", "Our list of phases has no other structure of this formula, so none was compared."], "values": {"formation_energy_eV_per_atom": -0.239, "energy_above_hull_meV_per_atom": 3, "cohesive_energy_eV_per_atom": 3.86, "band_gap_eV": 0.0, "states_at_fermi_level_per_eV_per_atom": 0.57, "unenhanced_sommerfeld_coefficient_mJ_per_K2_per_mol_of_atoms": 1.35, "density_g_per_cm3": 5.73, "volume_Å3_per_atom": 27.59, "magnetic_order": "none", "list_of_orders": [{"order": "spins opposed in none of the Rh–Rh pairs at 4.70 Å and all at 5.41 Å (0.3 μB on Rh)", "energy_meV_per_magnetic_atom": -1.1}, {"order": "parallel spins (0.2 μB on Rh)", "energy_meV_per_magnetic_atom": 0}, {"order": "spins opposed in all of the Rh–Rh pairs at 4.70 Å and half at 5.41 Å (0.2 μB on Rh)", "energy_meV_per_magnetic_atom": 4.4}, {"order": "no moments", "energy_meV_per_magnetic_atom": 4.7}], "dimensions_of_bonding": 3, "is_polar": false, "nearest_neighbours_Å": {"Rh–Rh": 2.4, "Sr–Rh": 3.04}, "neighbours": {"Sr": "7 Rh (2 at 3.04, 1 at 3.26 and 4 at 3.45 Å) and 6 Sr (2 at 3.76 and 4 at 3.92 Å)", "Rh": "2 Rh at 2.40 Å (140° apart) and 7 Sr (2 at 3.04, 1 at 3.26 and 4 at 3.45 Å)"}, "lowest_mixture_of_other_formulas": [{"formula": "SrRh2", "space_group": "Fd-3m", "share_of_atoms": 0.562, "formation_energy_eV_per_atom": -0.278, "structure_is_from": "the Materials Project"}, {"formula": "Sr5Rh2", "space_group": "C2/c", "share_of_atoms": 0.438, "formation_energy_eV_per_atom": -0.195, "structure_is_from": "Alexandria"}], "energy_above_that_mixture_meV_per_atom": 3}, "structure": {"cell": {"a": 4.724, "b": 10.334, "c": 4.522}, "sites": [["Sr", "4c", 0, 0.1454, 0.25], ["Rh", "4c", 0, 0.4604, 0.25]], "relaxed_in": "r²SCAN", "before_relaxation": {"source": "a calculated one from the Alexandria database", "space_group": "Cmcm", "cell": {"a": 4.7, "b": 10.446, "c": 4.565}, "sites": [["Sr", "4c", 0, 0.1448, 0.25], ["Rh", "4c", 0, 0.4575, 0.25]]}}, "notes_on_the_results": {"notes": ["The relaxed crystal is itself among the listed phases, one from Alexandria.", "This is the lowest state found from ten collinear starts. The list's distances and energies, per Rh, are from rougher runs with fewer k-points, on the structure relaxed from parallel spins. With the two compared states relaxed and with the full k-points, this state lies 2.4 meV per Rh below parallel spins."]}, "run_times": {"relaxation_and_ground_state": ["The learned potential PET-MAD, first guess at the structure, which DFT may not use (4 atoms): 16 s on 4 vCPUs (AMD EPYC).", "r²SCAN single point, 11 runs: from 6 s (4 atoms, 288 k-points, light settings) to 33 s (4 atoms, 288 k-points, spin-polarised, light settings) on 4 vCPUs (Intel Xeon), summing to 3.0 min.", "r²SCAN single point, 2 runs (8 atoms, spin-polarised): 8 s (144 k-points, light settings) and 14 s (1,000 k-points) on 16 vCPUs.", "r²SCAN relaxation, 3 runs (4 atoms): from 7 s (420 k-points, spin-polarised, 6 steps) to 28 s (2,000 k-points, 5 steps) on 16 vCPUs (Intel Xeon), summing to 57 s.", "r²SCAN relaxation (4 atoms, 360 k-points, 5 steps): 19 s on 4 vCPUs (Intel Xeon).", "r²SCAN single point with band energies (4 atoms, 420 k-points, bands at 335 k-points): 19 s on 4 vCPUs (Intel Xeon).", "Together these used 37 vCPU-minutes."]}}